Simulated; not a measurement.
{"formula": "Na2PbVBr6", "space_group": "R3", "property": "magnetic ground state among collinear orders", "method": {"name": "r²SCAN+U+rVV10 (U = 1 eV on V)", "program": "dft", "known_error": "On oxides and halides with a U in our tests, it told rightly whether a magnet has a net moment or is an antiferromagnet in 158 of 184, missed measured ordered moments by 0.3 μB on average, and gave an order to 10 of 11 that really have none. Its competing phases and elements may have used any of our builds. Put on one zero, their energies agreed within 0.13 meV per atom in nine of ten, but about one magnetic run in fifty ended in another state."}, "notes": ["The moments are spins alone, and a site's is that within a sphere whose radius is about 0.4 of its atom's shortest bond.", "The values with spin–orbit coupling rest on a further run, with no atom moved and the spins started along c. All the others leave it out.", "In our tests on five chlorides and bromides, the gap in r²SCAN with a U was up to 1.5 eV too narrow.", "With spin–orbit coupling a gap in r²SCAN+U+rVV10 is usually too narrow, so it needn't be nearer the real one than the gap without."], "caution": "Some of these results are doubtful; see the notes after them.", "values": {"magnetic_order": "ferromagnetic", "kind_of_order_is_decided_in_this_method": false, "net_moment_μB_per_formula_unit": 3.0, "magnetisation_T": 0.12, "site_moments_μB": {"V": 2.6}, "with_spin_orbit": {"sizes_of_spin_moments_μB": {"V": 2.6}, "net_spin_moment_μB_per_formula_unit": 3.0}, "without_it_on_the_same_k_points": {"sizes_of_spin_moments_μB": {"V": 2.6}, "net_spin_moment_μB_per_formula_unit": 3.0}, "list_of_orders": [{"order": "spins opposed in 2/3 of the V–V pairs at 7.21 Å and 1/3 at 7.71 Å", "energy_meV_per_magnetic_atom": 0.0}, {"order": "parallel spins", "energy_meV_per_magnetic_atom": 0}, {"order": "spins opposed in 2/3 of the V–V pairs at 7.21 Å and 2/3 at 7.71 Å", "energy_meV_per_magnetic_atom": 0.0}, {"order": "spins opposed in none of the V–V pairs at 7.21 Å and all at 7.71 Å", "energy_meV_per_magnetic_atom": 0.1}]}, "structure": {"cell": {"a": 7.205, "c": 19.481}, "sites": [["Na", "3a", 0, 0, 0], ["Na", "3a", 0, 0, 0.4898], ["Pb", "3a", 0, 0, 0.1909], ["V", "3a", 0, 0, 0.6835], ["Br", "9b", 0.0132, 0.3654, 0.4244], ["Br", "9b", 0.0376, 0.662, 0.266]], "relaxed_in": "r²SCAN+U+rVV10 (U = 1 eV on V)", "starting_structure": "a calculated one from the Alexandria database"}, "ground_state": {"method": "r²SCAN+U+rVV10", "program": "dft", "energy_above_hull_meV_per_atom": 53}, "notes_on_the_results": {"notes": ["By their coarse meshes of k-points, the list's energies can be several meV off.", "The magnetic order is undecided, since the lowest states are too close to rank with confidence. One of them has opposed spins and no net moment, and the values are for another. The spins lie 7.2 Å or more apart and hardly couple, so they would be paramagnetic at all but the lowest temperatures.", "This is the lowest state found from five collinear starts. The list's distances and energies, per V, are from rougher runs with fewer k-points, on the structure relaxed from parallel spins. With the full k-points, and relaxed only where that promised a gain, the best other state lies within 0.1 meV per V of it. The gap depends on the order: in r²SCAN+U+rVV10 and on the same k-points, another state, with opposed spins and no net moment, has a gap that is 0.21 eV wider. The list leaves out the state without moments, which lies at +3020."]}}